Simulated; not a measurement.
{"formula": "Y2AuAl6Ge4", "space_group": "R-3m", "property": "relaxed structure and formation energy", "method": {"name": "r²SCAN", "program": "our DFT code", "known_error": "On alloys and other crystals with few anions or none in our tests, it missed measured formation enthalpies by 0.05 eV per atom and volumes by 1.5% on average. Its competing phases and elements may have used one too. Put on one zero, their energies agreed within 0.13 meV per atom in nine of ten, but about one magnetic run in fifty ended in another state."}, "notes": ["A learned potential took the relaxation's first steps, and DFT finished it. No distortion of lower symmetry was looked for, except any that an order of spins or orbitals brings, so the crystal may be unstable against one.", "The values with spin–orbit coupling rest on a further run, with no atom moved. All the others leave it out. In our tests on six compounds, our DFT code and VASP differed by 0.01 eV per atom on average in the coupling's effect on the formation energy.", "The hull is built from a list of measured and predicted phases of these elements, in the same method. Most of those were relaxed by a learned potential and then loosely by DFT, which in a few left the potential's cell as it was.", "In our tests the cohesive energies of 22 transition metals missed by 0.4 eV per atom on average, and a compound carries its elements' errors in proportion.", "The states at the Fermi level are averaged over about 0.1 eV.", "A label such as Al1 counts that element's sites, in the structure's order.", "The formation energy is relative to hcp Y (ferromagnetic in r²SCAN, unlike the real metal; the moments lower that metal by about 40 meV per Y atom), fcc Au, fcc Al and diamond Ge.", "Our list of phases has no other structure of this formula, so none was compared."], "values": {"formation_energy_eV_per_atom": -0.501, "energy_above_hull_meV_per_atom": 0, "cohesive_energy_eV_per_atom": 4.25, "band_gap_eV": 0.0, "states_at_fermi_level_per_eV_per_atom": 0.22, "unenhanced_sommerfeld_coefficient_mJ_per_K2_per_mol_of_atoms": 0.52, "density_g_per_cm3": 5.25, "volume_Å3_per_atom": 20.12, "magnetic_order": "none", "formation_energy_with_spin_orbit_eV_per_atom": -0.513, "band_gap_with_spin_orbit_eV": 0.0, "states_at_fermi_level_with_spin_orbit_per_eV_per_atom": 0.22, "dimensions_of_bonding": 3, "is_polar": false, "nearest_neighbours_Å": {"Al–Ge": 2.53, "Au–Al": 2.56, "Y–Ge": 2.97}, "neighbours": {"Y": "6 Ge (3 at 2.97 and 3 at 3.00 Å) and 6 Al (3 at 3.44 and 3 at 3.53 Å)", "Au": "8 Al (6 at 2.56 and 2 at 2.57 Å) [cube]", "Al1": "1 Au at 2.57 Å, 3 Ge at 2.58 Å, 3 Al at 3.02 Å and 3 Y at 3.53 Å", "Al2": "4 Ge (3 at 2.53 and 1 at 2.56 Å), 3 Al at 3.08 Å and 3 Y at 3.44 Å", "Al3": "3 Au at 2.56 Å, 1 Ge at 2.63 Å and 6 Al (3 at 2.89 and 3 at 3.02 Å)", "Ge1": "4 Al (3 at 2.53 and 1 at 2.56 Å) and 3 Y at 3.00 Å", "Ge2": "4 Al (3 at 2.58 and 1 at 2.63 Å) and 3 Y at 2.97 Å"}, "lowest_mixture_of_other_formulas": [{"formula": "YAuAl4Ge2", "space_group": "R-3m", "share_of_atoms": 0.615, "formation_energy_eV_per_atom": -0.51, "structure_is_by_analogy": true}, {"formula": "YAl2Ge2", "space_group": "P-3m1", "share_of_atoms": 0.385, "formation_energy_eV_per_atom": -0.485, "structure_is_from": "the Materials Project"}], "energy_above_that_mixture_meV_per_atom": -1}, "structure": {"cell": {"a": 4.217, "c": 50.934}, "sites": [["Y", "6c", 0, 0, 0.4339], ["Au", "3a", 0, 0, 0], ["Al", "6c", 0, 0, 0.0504], ["Al", "6c", 0, 0, 0.1851], ["Al", "6c", 0, 0, 0.318], ["Ge", "6c", 0, 0, 0.135], ["Ge", "6c", 0, 0, 0.2663]], "relaxed_in": "r²SCAN", "before_relaxation": {"source": "a calculated one, made by putting other elements into a structure from the Materials Project or the Crystallography Open Database and relaxing it with the learned potential PET-OMat", "space_group": "R-3m", "cell": {"a": 4.285, "c": 50.109}, "sites": [["Y", "6c", 0, 0, 0.4339], ["Au", "3a", 0, 0, 0], ["Al", "6c", 0, 0, 0.0521], ["Al", "6c", 0, 0, 0.1856], ["Al", "6c", 0, 0, 0.3177], ["Ge", "6c", 0, 0, 0.1344], ["Ge", "6c", 0, 0, 0.2664]]}}, "notes_on_the_results": {"notes": ["The relaxed crystal is itself among the listed phases, one built by analogy with a form of Tb₂AuAl₆Si₄.", "No lower state came from starting with parallel or opposed spins."]}, "run_times": {"relaxation_and_ground_state": ["The learned potential PET-MAD, first guess at the structure, which DFT may not use (13 atoms): 10 s on 4 vCPUs (Intel Xeon).", "Our DFT code, r²SCAN single point, 8 runs (13 atoms): from 10 s (49 k-points, spin-polarised) to 29 s (169 k-points, spin-polarised, light settings) on 4 vCPUs (AMD EPYC), summing to 2.2 min.", "Our DFT code, r²SCAN single point, 4 runs (26 atoms, spin-polarised, light settings): from 11 s (100 k-points) to 26 s (98 k-points) on 16 vCPUs (AMD EPYC), summing to 80 s.", "Our DFT code, r²SCAN relaxation (13 atoms, 196 k-points, 5 steps): 9 s on 16 vCPUs (AMD EPYC).", "Our DFT code, r²SCAN single point with band energies (13 atoms, 196 k-points, bands at 111 k-points): 11 s on 16 vCPUs (AMD EPYC).", "Our DFT code, r²SCAN single point with density of states (13 atoms, 100 k-points, 800-point k-mesh for the density of states): 8 s on 16 vCPUs (AMD EPYC).", "Our DFT code, r²SCAN+SOC single point with density of states (13 atoms, 100 k-points, 800-point k-mesh for the density of states): 28 s on 16 vCPUs (AMD EPYC).", "Together these used 46 vCPU-minutes."]}}